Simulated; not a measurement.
{"material": "amorphous Si₀.₇P₀.₃O₂.₁₅ on 4H-SiC", "family": "amorphous insulators on GaN and silicon carbide", "design": {"channel": "4H-SiC", "host": "Si", "guest": "P", "share": 0.3, "nitrogen": 0}, "what": "one cell of amorphous Si₀.₇P₀.₃O₂.₁₅", "formula": "O73P10Si24", "method": "Quenched from the melt with the learned potential PET-MAD, which also gave the vibrations, and relaxed with its cell in r²SCAN (our DFT code). The gap with vibrations is from one snapshot, so its difference from the gap at rest is noisy. A gap is at Γ. It passes over one filled level for every 20 anions, and up to as many empty ones that are spread over fewer than ten atoms. The optical permittivity is from r²SCAN in VASP.", "check_against_measurements": {"summary": "Barriers for holes were compared with 18 photoemission values from three groups, mostly of simple oxides on GaN. A change of insulator within one group's values was 0.63 eV off, against 1.03 eV for predicting no change, but among the metal oxides alone it was hardly better than predicting no change. Barriers for electrons failed the same check (1.6 eV off, no better than no change), and oxynitrides, the interface's own dipole and the other properties are unchecked.", "properties": {"barrier for holes": {"bar": "missed, with an error in a change of 0.63 eV, where 0.5 was allowed and predicting no change gives 1.03", "least_change_taken_as_resolved": "0.65 eV"}}, "failed": {"barrier for electrons": "an error in a change of 1.63 eV, against a bar of 0.50 and 1.60 for predicting no change"}}, "known_limit": "Against 12 measured cases on GaN and SiC, ten of this method's conduction edges were within about 0.8 eV, as often high as low. MgO's was about 3 eV too low, and that of an oxide of Al and Ti 1.5 eV too high. So a change in the barrier for electrons between insulators was no better than predicting none.", "caveats": ["By our own rule, a cell is partly crystallised if its cations' strongest Bragg peak is over half a perfect crystal's. Glassy ones have 0.15 to 0.4 of it, and some lie between.", "The hybrid's gaps of these glasses can miss those of real films by about 2 eV either way. Silica's is 9.9 eV against a measured 8.9 (Afanas'ev and Stesmans, 2000), and MgO's barriers on GaN are 2.3 eV for holes and 0.1 for electrons, against a measured 1.2 and 2.8 (Supardan and colleagues, 2019)."], "quench_ps": 13.8, "partly_crystallised": false, "density_g_cm3": 2.226, "optical_permittivity_zz": 2.151, "gap_ev": {"r2scan": 5.645, "hse06": 6.739, "dielectric_dependent_pbe0": 9.745, "dielectric_dependent_pbe0_with_vibrations": 9.28}, "cations": {"P": {"anions_around": 4.0, "median_bond_angstrom": 1.566}, "Si": {"anions_around": 4.0, "median_bond_angstrom": 1.622}}, "largest_force_left_ev_angstrom": 0.045, "structure_from_learned_potential": {"lattice_angstrom": [[11.743, 0.0, 0.0], [0.0, 11.743, 0.0], [0.0, 0.0, 11.743]], "sites_fractional": [["Si", 0.319, 0.6877, 0.8936], ["P", 0.2231, 0.4636, 0.5239], ["Si", 0.8589, 0.6572, 0.4409], ["O", 0.0423, 0.0923, 0.7135], ["Si", 0.9017, 0.7824, 0.2163], ["O", 0.6994, 0.4561, 0.6089], ["P", 0.2623, 0.1177, 0.3799], ["O", 0.2568, 0.1963, 0.0697], ["O", 0.4292, 0.6192, 0.3622], ["O", 0.0633, 0.5157, 0.8222], ["O", 0.2478, 0.6786, 0.2372], ["Si", 0.0889, 0.8053, 0.8606], ["O", 0.6094, 0.198, 0.3165], ["O", 0.0566, 0.2559, 0.1346], ["O", 0.5716, 0.2791, 0.6237], ["O", 0.6719, 0.9634, 0.7527], ["O", 0.8328, 0.7199, 0.32], ["O", 0.8555, 0.7217, 0.1004], ["P", 0.2576, 0.3213, 0.7213], ["Si", 0.1784, 0.4757, 0.8875], ["P", 0.5725, 0.4048, 0.9758], ["Si", 0.7423, 0.5822, 0.6445], ["O", 0.7521, 0.6532, 0.5258], ["O", 0.5982, 0.7173, 0.9353], ["O", 0.079, 0.9403, 0.8577], ["O", 0.1472, 0.2697, 0.7447], ["O", 0.1008, 0.4184, 0.4922], ["P", 0.0554, 0.2345, 0.2643], ["Si", 0.1184, 0.0681, 0.827], ["O", 0.4194, 0.1407, 0.9294], ["O", 0.5085, 0.8457, 0.6736], ["O", 0.6158, 0.4649, 0.0923], ["O", 0.0483, 0.9173, 0.5933], ["O", 0.2471, 0.5807, 0.947], ["O", 0.2219, 0.7727, 0.8479], ["O", 0.1734, 0.2256, 0.3157], ["Si", 0.4913, 0.1462, 0.2712], ["O", 0.8911, 0.6193, 0.9191], ["Si", 0.455, 0.924, 0.1743], ["Si", 0.909, 0.0093, 0.309], ["O", 0.4658, 0.191, 0.1436], ["O", 0.0886, 0.1526, 0.9325], ["O", 0.4533, 0.4218, 0.2583], ["O", 0.5123, 0.9127, 0.8832], ["Si", 0.6731, 0.1933, 0.5917], ["Si", 0.037, 0.838, 0.4781], ["O", 0.6209, 0.2958, 0.9438], ["O", 0.8275, 0.828, 0.9118], ["O", 0.2359, 0.126, 0.5014], ["O", 0.9021, 0.5242, 0.4227], ["Si", 0.1311, 0.6931, 0.3051], ["O", 0.0351, 0.7517, 0.2272], ["O", 0.4901, 0.4837, 0.6844], ["O", 0.7425, 0.1571, 0.7049], ["O", 0.2544, 0.0597, 0.8019], ["O", 0.8226, 0.0666, 0.8812], ["O", 0.5487, 0.8698, 0.083], ["O", 0.5176, 0.4371, 0.4706], ["O", 0.7858, 0.057, 0.3423], ["O", 0.5793, 0.4987, 0.8839], ["Si", 0.5686, 0.4139, 0.5967], ["O", 0.751, 0.244, 0.4854], ["O", 0.2247, 0.5752, 0.5778], ["Si", 0.1391, 0.2444, 0.0207], ["Si", 0.0198, 0.4631, 0.3876], ["Si", 0.9611, 0.6061, 0.7973], ["O", 0.983, 0.1265, 0.2786], ["O", 0.1448, 0.7746, 0.418], ["O", 0.2772, 0.3624, 0.5955], ["O", 0.3828, 0.1777, 0.3529], ["O", 0.0195, 0.7285, 0.7674], ["O", 0.6443, 0.6374, 0.7244], ["P", 0.5407, 0.9353, 0.7515], ["Si", 0.3839, 0.6835, 0.2481], ["Si", 0.4275, 0.4821, 0.3805], ["O", 0.9469, 0.1008, 0.5221], ["O", 0.4777, 0.0527, 0.7345], ["O", 0.4398, 0.6104, 0.1436], ["O", 0.2958, 0.4476, 0.413], ["O", 0.3677, 0.9964, 0.0946], ["O", 0.275, 0.43, 0.7962], ["O", 0.9958, 0.3432, 0.3142], ["O", 0.8646, 0.9809, 0.6822], ["O", 0.4154, 0.8152, 0.2457], ["O", 0.979, 0.9248, 0.3898], ["Si", 0.3765, 0.1305, 0.0585], ["P", 0.5208, 0.8077, 0.9696], ["P", 0.8916, 0.7424, 0.9742], ["Si", 0.3767, 0.121, 0.8016], ["O", 0.415, 0.6449, 0.8057], ["O", 0.8684, 0.5705, 0.7028], ["O", 0.9538, 0.7324, 0.5066], ["O", 0.3644, 0.2453, 0.7396], ["O", 0.632, 0.0833, 0.5145], ["O", 0.5138, 0.0094, 0.2632], ["Si", 0.4828, 0.4803, 0.1378], ["P", 0.7791, 0.0452, 0.7683], ["O", 0.392, 0.7687, 0.9835], ["O", 0.4408, 0.4106, 0.022], ["P", 0.9768, 0.0298, 0.6197], ["O", 0.1492, 0.3743, 0.9759], ["Si", 0.532, 0.577, 0.7792], ["Si", 0.6992, 0.1416, 0.4044], ["O", 0.0918, 0.5606, 0.3243], ["O", 0.8844, 0.9198, 0.2047], ["O", 0.0264, 0.7675, 0.9816], ["O", 0.2443, 0.0183, 0.3055]]}, "structure_after_r2scan": {"lattice_angstrom": [[11.442, 0.193, 0.079], [0.193, 11.573, -0.064], [0.079, -0.064, 12.125]], "sites_fractional": [["Si", 0.3176, 0.6922, 0.9003], ["P", 0.2249, 0.4556, 0.5226], ["Si", 0.8549, 0.6609, 0.4425], ["O", 0.053, 0.0883, 0.707], ["Si", 0.8952, 0.7723, 0.2186], ["O", 0.7067, 0.4564, 0.6099], ["P", 0.2588, 0.1222, 0.3718], ["O", 0.2465, 0.1942, 0.066], ["O", 0.4288, 0.6196, 0.3621], ["O", 0.06, 0.5271, 0.8299], ["O", 0.252, 0.6674, 0.2289], ["Si", 0.0797, 0.815, 0.8694], ["O", 0.6093, 0.2018, 0.3121], ["O", 0.0436, 0.2647, 0.1297], ["O", 0.5691, 0.2819, 0.6207], ["O", 0.6826, 0.9548, 0.7602], ["O", 0.8236, 0.7177, 0.3227], ["O", 0.8492, 0.7139, 0.1047], ["P", 0.2567, 0.3245, 0.7238], ["Si", 0.1771, 0.4821, 0.891], ["P", 0.5679, 0.3974, 0.9715], ["Si", 0.7446, 0.5851, 0.6458], ["O", 0.7494, 0.6584, 0.5316], ["O", 0.6052, 0.7047, 0.9443], ["O", 0.0679, 0.9516, 0.8665], ["O", 0.1426, 0.2761, 0.7453], ["O", 0.1053, 0.4042, 0.4856], ["P", 0.0505, 0.2353, 0.2536], ["Si", 0.1125, 0.0755, 0.828], ["O", 0.4199, 0.1413, 0.9354], ["O", 0.5152, 0.8384, 0.6886], ["O", 0.625, 0.4542, 0.0802], ["O", 0.0617, 0.915, 0.5818], ["O", 0.2477, 0.584, 0.9516], ["O", 0.2171, 0.7806, 0.8591], ["O", 0.1747, 0.2259, 0.2945], ["Si", 0.4906, 0.1487, 0.2674], ["O", 0.874, 0.6348, 0.9145], ["Si", 0.4551, 0.923, 0.1752], ["Si", 0.9133, 0.0059, 0.3024], ["O", 0.4592, 0.1941, 0.1452], ["O", 0.0766, 0.1667, 0.9268], ["O", 0.4684, 0.4216, 0.2592], ["O", 0.5222, 0.9071, 0.892], ["Si", 0.6703, 0.1894, 0.5845], ["Si", 0.0445, 0.8375, 0.4687], ["O", 0.6129, 0.284, 0.9369], ["O", 0.8082, 0.8481, 0.9417], ["O", 0.2185, 0.1395, 0.4858], ["O", 0.9037, 0.526, 0.4262], ["Si", 0.1344, 0.68, 0.301], ["O", 0.0311, 0.7351, 0.2284], ["O", 0.4888, 0.4896, 0.6777], ["O", 0.7381, 0.1474, 0.6931], ["O", 0.2539, 0.0615, 0.8117], ["O", 0.8341, 0.0777, 0.8656], ["O", 0.5525, 0.863, 0.087], ["O", 0.5321, 0.4424, 0.4677], ["O", 0.7885, 0.0559, 0.3424], ["O", 0.567, 0.4886, 0.8793], ["Si", 0.5733, 0.4177, 0.5928], ["O", 0.7481, 0.2436, 0.4823], ["O", 0.214, 0.5709, 0.5713], ["Si", 0.1292, 0.2512, 0.0179], ["Si", 0.0215, 0.4563, 0.3881], ["Si", 0.9547, 0.6184, 0.801], ["O", 0.984, 0.1233, 0.2661], ["O", 0.1514, 0.7637, 0.409], ["O", 0.2813, 0.3601, 0.601], ["O", 0.3822, 0.1816, 0.352], ["O", 0.011, 0.7428, 0.7753], ["O", 0.6455, 0.6348, 0.7316], ["P", 0.5485, 0.9284, 0.7642], ["Si", 0.3892, 0.6823, 0.2484], ["Si", 0.4368, 0.4809, 0.3798], ["O", 0.9457, 0.1015, 0.5271], ["O", 0.4836, 0.0488, 0.7475], ["O", 0.4596, 0.6121, 0.1496], ["O", 0.3074, 0.4381, 0.419], ["O", 0.3671, 0.9963, 0.0959], ["O", 0.2737, 0.4345, 0.7971], ["O", 0.987, 0.3404, 0.3135], ["O", 0.8753, 0.9725, 0.6802], ["O", 0.4127, 0.8168, 0.2467], ["O", 0.9916, 0.9293, 0.3829], ["Si", 0.3734, 0.1312, 0.0602], ["P", 0.527, 0.801, 0.9764], ["P", 0.8778, 0.7513, 0.9834], ["Si", 0.3783, 0.1215, 0.8118], ["O", 0.4122, 0.6496, 0.8086], ["O", 0.873, 0.5781, 0.7021], ["O", 0.9514, 0.7404, 0.4983], ["O", 0.3655, 0.2444, 0.747], ["O", 0.626, 0.0836, 0.5051], ["O", 0.518, 0.0102, 0.2574], ["Si", 0.4945, 0.4767, 0.1394], ["P", 0.786, 0.0428, 0.7615], ["O", 0.3937, 0.7679, 0.9886], ["O", 0.4383, 0.4111, 0.03], ["P", 0.9853, 0.0272, 0.6161], ["O", 0.1462, 0.3815, 0.9766], ["Si", 0.5291, 0.5738, 0.7782], ["Si", 0.6967, 0.1434, 0.4007], ["O", 0.1001, 0.5464, 0.3233], ["O", 0.8843, 0.9123, 0.2061], ["O", 0.0161, 0.7732, 0.9853], ["O", 0.2525, 0.0158, 0.3046]]}, "run_times": ["r²SCAN and HSE06 on the channel's crystal in our DFT code (8 atoms): 8 s on 16 vCPUs (Intel Xeon).", "melt, quench and vibrations of the glass with PET-MAD, 6 runs (107 atoms): 1,689 to 2,292 s each on 4 vCPUs (AMD EPYC).", "r²SCAN relaxation of the glass in our DFT code, 6 runs (107 atoms): 137 to 376 s each on 16 vCPUs (AMD EPYC).", "levels of the glass in our DFT code, once with HSE06 and twice with dielectric-dependent PBE0, 6 runs (107 atoms): 205 to 397 s each on 16 vCPUs (AMD EPYC, Intel Xeon).", "melt and quench of the insulator on the channel with PET-MAD, 10 runs (284 atoms): 713 to 10,045 s each on 16 vCPUs (AMD EPYC, Intel Xeon).", "r²SCAN relaxation of the stack in our DFT code, 10 runs (380 atoms): 140 to 341 s each on 16 vCPUs (AMD EPYC, Intel Xeon)."]}